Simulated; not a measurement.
{"formula": "MgNiTi2O6", "space_group": "R3", "property": "electric field gradients and quadrupole couplings", "method": {"name": "r²SCAN+U (U = 2.4 eV on Ni and 1.4 eV on Ti)", "program": "our DFT code", "known_error": "In our tests on 74 crystals, none a known magnet or with a U, 83 quadrupole couplings lay typically 10% from the measured ones, but small ones can be far off, and in four salts with nearly degenerate d orbitals Fe's Mössbauer splittings were mostly 1.6 to 3 times too large."}, "notes": ["The gradients are for atoms at rest. Vzz is the tensor's principal value of largest size. A coupling is the size of eQVzz/h, for the isotope's tabulated quadrupole moment Q (Stone, IAEA, INDC(NDS)-0833, 2021). A site's number counts its element's sites in the structure's order.", "The gradient at Ni is less sure than the known error says. In our repeats of gradients over 0.3 × 10²¹ V/m² that passed our other checks, our DFT code's and VASP's sizes differed by over a quarter at 17 of 48 sites of Ni and 12 of 44 of Ir, against 4% of all others.", "The gradients are those of the magnetic state, whose order, uneven filling of the orbitals or slight distortion can give a site a gradient or an asymmetry that the structure's symmetry forbids. Where it makes a site's atoms differ, the largest is given. An NQR line leaves out the hyperfine field of that order, which would split it.", "The remaining notes are on the crystal's structure and ground state.", "In our tests on oxides of divalent Mn or Ni, the gap in r²SCAN with a U was mostly too narrow, by up to 1.8 eV.", "r²SCAN+U can choose the wrong magnetic order, or give one to a crystal that really has none."], "values": {"sites": {"Mg": {"Vzz_1e21_V_per_m2": 0.32, "asymmetry": 0.0, "isotope": "25Mg", "quadrupole_coupling_size_MHz": 1.54, "highest_NQR_line_MHz": 0.461}, "Ni": {"Vzz_1e21_V_per_m2": 0.056, "asymmetry": 0.0, "isotope": "61Ni", "quadrupole_coupling_size_MHz": 0.22, "highest_NQR_line_MHz": 0.11}, "Ti1": {"Vzz_1e21_V_per_m2": 3.24, "asymmetry": 0.0, "Vzz_axis": "along c", "isotope": "49Ti", "quadrupole_coupling_size_MHz": 19.3, "highest_NQR_line_MHz": 4.14}, "Ti2": {"Vzz_1e21_V_per_m2": 2.74, "asymmetry": 0.0, "Vzz_axis": "along c", "isotope": "49Ti", "quadrupole_coupling_size_MHz": 16.3, "highest_NQR_line_MHz": 3.5}, "O1": {"Vzz_1e21_V_per_m2": -2.61, "asymmetry": 0.62, "isotope": "17O", "quadrupole_coupling_size_MHz": 1.61, "highest_NQR_line_MHz": 0.454}, "O2": {"Vzz_1e21_V_per_m2": 3.32, "asymmetry": 0.66, "isotope": "17O", "quadrupole_coupling_size_MHz": 2.06, "highest_NQR_line_MHz": 0.576}}}, "structure": {"cell": {"a": 5.047, "c": 13.852}, "sites": [["Mg", "3a", 0, 0, 0], ["Ni", "3a", 0, 0, 0.2954], ["Ti", "3a", 0, 0, 0.5022], ["Ti", "3a", 0, 0, 0.7907], ["O", "9b", 0.0184, 0.6476, 0.0658], ["O", "9b", 0.0358, 0.3525, 0.559]], "relaxed_in": "r²SCAN+U (U = 2.4 eV on Ni and 1.4 eV on Ti)", "starting_structure": "a calculated one from the Materials Project"}, "ground_state": {"method": "r²SCAN+U", "program": "our DFT code", "energy_above_hull_meV_per_atom": 0, "magnetic_order": "antiferromagnetic"}, "run_times": {"this_property": ["Our DFT code, r²SCAN+U single point with electric field gradients (20 atoms, 256 k-points, spin-polarised): 26 s on 16 vCPUs (AMD EPYC)."]}}